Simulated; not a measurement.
{"material": "amorphous Hf₂Si₂O₅N₂", "defect": "interstitial N", "method": "These results are calculated by density functional theory, in the hybrid HSE06 unless a key names another functional. The film is modelled by 6 periodic cells, with no surface, which were chosen from 12 for a low energy, a wide gap and few dangling bonds. First the learned potential PET-MAD-S 1.6 quenched them from the melt at about 70 K/ps, with springs to keep hot anions from pairing. r²SCAN then aged each by keeping whichever of over 100 local disturbances lowered it, and r²SCAN+rVV10 relaxed it to zero stress. Plain r²SCAN then relaxed its atoms once more. Each site is a random hollow of a cell. The film only relaxes about the defect, and isn't melted or annealed with it. The search can move the defect by a bond or more, and to another place at each charge. Our plane-wave PAW DFT code relaxed each charge at fixed volume and spin, first in r²SCAN (500 eV) from distorted starts and from the neighbouring charges' structures, and then in HSE06 (450 eV) from the best of those, at Γ. Spin–orbit coupling and zero-point motion are left out. Charged cells have Kumagai and Oba's correction, and vertical levels that of Gake et al., both in our own code, with the film's dielectric constants from perturbation theory in r²SCAN, at Γ in one to three of its cells.", "known_error": "In our tests, mostly on vacancies, H and main-group guests in oxides and nitrides, a site's thermodynamic level in HSE06 moved by 0.05 eV in VASP at the same structures (root mean square), by 0.2 in a cell four times as large, and by 0.2 with 60% more starts, which moved a mean of six sites by 0.1. Most hardly moved, and a few by 1 eV or more. Those starts moved HSE06's vertical levels by 0.4 eV, and formation energies in both HSE06 and r²SCAN by 0.2, apart from two sites in Si₃N₄. Where we compared them, HSE06's gaps of such cells lay from about 1.5 eV under measured ones (SiO₂ and AlN) to about 1 over (Nb₂O₅), so whether a level near an edge is in a real film's gap isn't settled.", "check_against_measurements": "We found no measured level of an identified defect in an amorphous nitride. In HSE06, eleven vertical levels in amorphous oxides were 0.9 eV from measured absorption, photoemission and detrapping energies (root mean square), which misses our bar of 0.6, though an absorption also has the attraction that these leave out. The error in a change was 1.2 eV, against 2.1 for predicting none. HSE06's thermodynamic levels in two silicate glasses failed against redox potentials in melts: under 80% of pairs were in order, and changes were worse than predicting none. A melt compensates each charge and these cells don't, and the errors follow the defect's charge, by about 1 eV for each unit.", "definitions": "A level is the Fermi level at which two relaxed charges are equal in energy, whatever barrier lies between them. A vertical level keeps the atoms of its first charge, and has no attraction between electron and hole. Each method's edges are its own highest filled and lowest empty levels of the same cell with nothing added. They can be tail states, and they and the film's own traps can lie on the miscoordinated atoms that a fast quench leaves. U is the level at which a charge gains an electron less that at which it loses one. It is given only at sites where every carrier is on or beside the defect, so its mean needn't be the difference of the mean levels. A carrier counts as spread if under about half of it lies in a sphere of 15 atoms' volume. So small a cell can't hold a shallow, hydrogen-like state. A state with no unpaired electron is spin-restricted. Each method has its own state of each charge, which is the lowest that it found, except that one with a spread carrier has to be 0.7 eV lower to count, and one with a carrier trapped elsewhere 0.5 eV. Charges that weren't tried can be lower, as the film itself can trap further carriers. A bond is any contact within 0.45 Å of the covalent radii's sum that no third atom bridges at over 80°. Formation energies have the Fermi level at the method's own valence edge, and exchange atoms with N₂ molecules. They leave out what the glass itself gained, where undoing the defect shows a gain.", "charges_tried": ["+1", "0", "−1", "−2", "−3"], "sites": 6, "levels": [{"charges": "+1/0", "above_valence_edge_in_hse06_ev": {"mean": 1.92, "standard_deviation": 0.47, "sites": 6}, "below_conduction_edge_in_hse06_ev": {"mean": 2.47, "standard_deviation": 0.56, "sites": 6}, "above_valence_edge_by_site_in_hse06_ev": [1.65, 1.73, 1.49, 2.0, 1.82, 2.82], "above_valence_edge_in_r2scan_ev": {"mean": 1.22, "standard_deviation": 0.5, "sites": 6}}, {"charges": "0/−1", "above_valence_edge_in_hse06_ev": {"mean": 2.19, "standard_deviation": 0.69, "sites": 6}, "below_conduction_edge_in_hse06_ev": {"mean": 2.2, "standard_deviation": 0.68, "sites": 6}, "above_valence_edge_by_site_in_hse06_ev": [1.77, 0.95, 2.48, 2.64, 2.62, 2.66], "above_valence_edge_in_r2scan_ev": {"mean": 1.54, "standard_deviation": 0.61, "sites": 6}, "notes_on_hse06": ["At 1 of the 6 sites neither charge is the lowest anywhere in the gap."]}, {"charges": "−1/−2", "above_valence_edge_in_hse06_ev": {"mean": 2.77, "standard_deviation": 0.85, "sites": 6}, "below_conduction_edge_in_hse06_ev": {"mean": 1.61, "standard_deviation": 0.95, "sites": 6}, "above_valence_edge_by_site_in_hse06_ev": [2.8, 4.11, 2.81, 3.17, 1.99, 1.76], "above_valence_edge_in_r2scan_ev": {"mean": 1.94, "standard_deviation": 0.79, "sites": 6}, "notes_on_hse06": ["At 3 of the 6 sites neither charge is the lowest anywhere in the gap."]}, {"charges": "−2/−3", "above_valence_edge_in_hse06_ev": {"mean": 1.87, "standard_deviation": 0.45, "sites": 6}, "below_conduction_edge_in_hse06_ev": {"mean": 2.51, "standard_deviation": 0.55, "sites": 6}, "above_valence_edge_by_site_in_hse06_ev": [1.99, 1.69, 1.79, 2.51, 1.16, 2.08], "above_valence_edge_in_r2scan_ev": {"mean": 1.3, "standard_deviation": 0.44, "sites": 6}}, {"charges": "+1/−1", "above_valence_edge_in_hse06_ev": {"mean": 2.05, "standard_deviation": 0.49, "sites": 6}, "below_conduction_edge_in_hse06_ev": {"mean": 2.33, "standard_deviation": 0.52, "sites": 6}, "above_valence_edge_by_site_in_hse06_ev": [1.71, 1.34, 1.98, 2.32, 2.22, 2.74], "above_valence_edge_in_r2scan_ev": {"mean": 1.38, "standard_deviation": 0.5, "sites": 6}}, {"charges": "0/−2", "above_valence_edge_in_hse06_ev": {"mean": 2.48, "standard_deviation": 0.26, "sites": 6}, "below_conduction_edge_in_hse06_ev": {"mean": 1.91, "standard_deviation": 0.39, "sites": 6}, "above_valence_edge_by_site_in_hse06_ev": [2.28, 2.53, 2.64, 2.9, 2.3, 2.21], "above_valence_edge_in_r2scan_ev": {"mean": 1.74, "standard_deviation": 0.23, "sites": 6}, "notes_on_hse06": ["At 2 of the 6 sites neither charge is the lowest anywhere in the gap."]}, {"charges": "−1/−3", "above_valence_edge_in_hse06_ev": {"mean": 2.32, "standard_deviation": 0.52, "sites": 6}, "below_conduction_edge_in_hse06_ev": {"mean": 2.06, "standard_deviation": 0.64, "sites": 6}, "above_valence_edge_by_site_in_hse06_ev": [2.4, 2.9, 2.3, 2.84, 1.57, 1.92], "above_valence_edge_in_r2scan_ev": {"mean": 1.62, "standard_deviation": 0.5, "sites": 6}}, {"charges": "0/−3", "above_valence_edge_in_hse06_ev": {"mean": 2.28, "standard_deviation": 0.28, "sites": 6}, "below_conduction_edge_in_hse06_ev": {"mean": 2.11, "standard_deviation": 0.41, "sites": 6}, "above_valence_edge_by_site_in_hse06_ev": [2.19, 2.25, 2.36, 2.77, 1.92, 2.17], "above_valence_edge_in_r2scan_ev": {"mean": 1.59, "standard_deviation": 0.26, "sites": 6}}, {"charges": "+1/−3", "above_valence_edge_in_hse06_ev": {"mean": 2.19, "standard_deviation": 0.24, "sites": 6}, "below_conduction_edge_in_hse06_ev": {"mean": 2.2, "standard_deviation": 0.38, "sites": 6}, "above_valence_edge_by_site_in_hse06_ev": [2.05, 2.12, 2.14, 2.58, 1.9, 2.33], "above_valence_edge_in_r2scan_ev": {"mean": 1.5, "standard_deviation": 0.21, "sites": 6}}], "vertical_levels": [{"from_charge": "+1", "to_charge": "0", "above_valence_edge_in_hse06_ev": {"mean": 3.52, "standard_deviation": 0.55, "sites": 5}, "below_conduction_edge_in_hse06_ev": {"mean": 0.91, "standard_deviation": 0.59, "sites": 5}, "above_valence_edge_by_site_in_hse06_ev": [3.39, null, 2.84, 3.34, 3.69, 4.34], "notes_on_hse06": ["At 1 of the 6 sites there is no value, as a carrier lay away from the defect, the orbital nearest the gap wasn't the defect's, the changed state wasn't found on it, or a calculation failed. The mean leaves such sites out.", "At 1 of the 6 sites it lies within the conduction band."]}, {"from_charge": "0", "to_charge": "+1", "above_valence_edge_in_hse06_ev": {"mean": 0.35, "standard_deviation": 0.18, "sites": 5}, "below_conduction_edge_in_hse06_ev": {"mean": 4.08, "standard_deviation": 0.31, "sites": 5}, "above_valence_edge_by_site_in_hse06_ev": [0.29, null, 0.18, 0.6, 0.21, 0.45], "notes_on_hse06": ["At 1 of the 6 sites there is no value, as a carrier lay away from the defect, the orbital nearest the gap wasn't the defect's, the changed state wasn't found on it, or a calculation failed. The mean leaves such sites out."]}, {"from_charge": "0", "to_charge": "−1", "above_valence_edge_in_hse06_ev": {"mean": 3.61, "standard_deviation": 0.79, "sites": 6}, "below_conduction_edge_in_hse06_ev": {"mean": 0.77, "standard_deviation": 0.71, "sites": 6}, "above_valence_edge_by_site_in_hse06_ev": [3.77, 2.05, 3.69, 4.21, 4.07, 3.89]}, {"from_charge": "−1", "to_charge": "0", "above_valence_edge_in_hse06_ev": {"mean": 0.63, "standard_deviation": 0.48, "sites": 5}, "below_conduction_edge_in_hse06_ev": {"mean": 3.7, "standard_deviation": 0.51, "sites": 5}, "above_valence_edge_by_site_in_hse06_ev": [null, 0.02, 1.25, 0.75, 0.33, 0.81], "notes_on_hse06": ["At 1 of the 6 sites there is no value, as a carrier lay away from the defect, the orbital nearest the gap wasn't the defect's, the changed state wasn't found on it, or a calculation failed. The mean leaves such sites out."]}, {"from_charge": "−2", "to_charge": "−1", "above_valence_edge_in_hse06_ev": {"mean": 0.26, "standard_deviation": 0.02, "sites": 2}, "below_conduction_edge_in_hse06_ev": {"mean": 3.98, "standard_deviation": 0.08, "sites": 2}, "above_valence_edge_by_site_in_hse06_ev": [null, 0.25, null, 0.28, null, null], "notes_on_hse06": ["At 4 of the 6 sites there is no value, as a carrier lay away from the defect, the orbital nearest the gap wasn't the defect's, the changed state wasn't found on it, or a calculation failed. The mean leaves such sites out."]}, {"from_charge": "−2", "to_charge": "−3", "above_valence_edge_in_hse06_ev": {"mean": 3.41, "standard_deviation": 0.35, "sites": 6}, "below_conduction_edge_in_hse06_ev": {"mean": 0.98, "standard_deviation": 0.46, "sites": 6}, "above_valence_edge_by_site_in_hse06_ev": [3.66, 3.84, 3.24, 3.6, 2.88, 3.24]}, {"from_charge": "−3", "to_charge": "−2", "above_valence_edge_in_hse06_ev": {"mean": 0.92, "standard_deviation": 0.36, "sites": 4}, "below_conduction_edge_in_hse06_ev": {"mean": 3.34, "standard_deviation": 0.33, "sites": 4}, "above_valence_edge_by_site_in_hse06_ev": [null, 0.62, 0.63, 1.37, null, 1.08], "notes_on_hse06": ["At 2 of the 6 sites there is no value, as a carrier lay away from the defect, the orbital nearest the gap wasn't the defect's, the changed state wasn't found on it, or a calculation failed. The mean leaves such sites out."]}], "u_by_charge_in_hse06_ev": {"0": {"mean": 0.27, "standard_deviation": 0.67, "sites": 6}, "−1": {"mean": 0.59, "standard_deviation": 1.45, "sites": 6}, "−2": {"mean": -0.9, "standard_deviation": 0.88, "sites": 6}}, "states_in_hse06": [{"charge": "+1", "sites_by_where_its_carriers_lie": {"on or beside the defect": 6}, "sites_where_it_is_the_lowest_of_the_charges_tried_somewhere_in_the_gap": 6, "sites_by_unpaired_electrons": {"0": 5, "2": 1}, "sites_by_element_with_most_spin": {"N": 1}, "sites_with_a_new_bond_between_anions": {"N–N": 6}, "formation_energy_in_hse06_ev": {"mean": 0.46, "standard_deviation": 0.77, "sites": 6}, "formation_energy_in_r2scan_ev": {"mean": 1.0, "standard_deviation": 0.67, "sites": 6}}, {"charge": "0", "sites_by_where_its_carriers_lie": {"on or beside the defect": 6}, "sites_where_it_is_the_lowest_of_the_charges_tried_somewhere_in_the_gap": 4, "sites_by_unpaired_electrons": {"1": 6}, "sites_by_element_with_most_spin": {"N": 6}, "sites_with_a_new_bond_between_anions": {"N–N": 6}, "formation_energy_in_hse06_ev": {"mean": 2.38, "standard_deviation": 0.66, "sites": 6}, "formation_energy_in_r2scan_ev": {"mean": 2.22, "standard_deviation": 0.66, "sites": 6}}, {"charge": "−1", "sites_by_where_its_carriers_lie": {"on or beside the defect": 6}, "sites_where_it_is_the_lowest_of_the_charges_tried_somewhere_in_the_gap": 3, "sites_by_unpaired_electrons": {"0": 6}, "sites_with_a_new_bond_between_anions": {"N–N": 5, "N–O": 1}, "formation_energy_in_hse06_ev": {"mean": 4.57, "standard_deviation": 1.02, "sites": 6}, "formation_energy_in_r2scan_ev": {"mean": 3.75, "standard_deviation": 0.99, "sites": 6}}, {"charge": "−2", "sites_by_where_its_carriers_lie": {"on or beside the defect": 6}, "sites_where_it_is_the_lowest_of_the_charges_tried_somewhere_in_the_gap": 0, "sites_by_unpaired_electrons": {"1": 6}, "sites_by_element_with_most_spin": {"N": 6}, "formation_energy_in_hse06_ev": {"mean": 7.34, "standard_deviation": 0.42, "sites": 6}, "formation_energy_in_r2scan_ev": {"mean": 5.69, "standard_deviation": 0.43, "sites": 6}}, {"charge": "−3", "sites_where_it_is_the_lowest_of_the_charges_tried_somewhere_in_the_gap": 6, "sites_by_unpaired_electrons": {"0": 6}, "formation_energy_in_hse06_ev": {"mean": 9.21, "standard_deviation": 0.72, "sites": 6}, "formation_energy_in_r2scan_ev": {"mean": 6.99, "standard_deviation": 0.71, "sites": 6}}], "film": {"cells": 6, "atoms_in_a_cell": {"Hf": 20, "N": 20, "O": 50, "Si": 20}, "atoms_of_all_its_cells_by_number_of_bonds_in_r2scan": {"Hf": {"4": 2, "5": 24, "6": 61, "7": 29, "8": 3, "9": 1}, "N": {"3": 69, "4": 50, "5": 1}, "O": {"2": 114, "3": 172, "4": 14}, "Si": {"4": 116, "5": 4}}, "density_in_r2scan_rvv10_g_per_cm3": 6.23, "static_dielectric_constant_in_r2scan": 11.96, "electronic_dielectric_constant_in_r2scan": 3.82, "gap_in_hse06_ev": 4.39, "gap_in_r2scan_ev": 3.43, "cells_found_to_trap_one_hole_stably_with_nothing_added_in_hse06": "6 of 6", "level_of_that_hole_above_valence_edge_in_hse06_ev": {"mean": 0.72, "standard_deviation": 0.17, "sites": 6}, "cells_found_to_trap_one_electron_stably_with_nothing_added_in_hse06": "6 of 6", "level_of_that_electron_above_valence_edge_in_hse06_ev": {"mean": 3.81, "standard_deviation": 0.25, "sites": 6}}, "run_times": ["a batch of r²SCAN relaxations in our DFT code, 223 runs (110 to 111 atoms): 11 to 1,367 s each on 16 vCPUs (AMD EPYC, Intel Xeon).", "a batch of HSE06 relaxations in our DFT code, 55 runs (2 to 111 atoms): 13 to 503 s each on 16 vCPUs (AMD EPYC).", "a batch of HSE06 single points in our DFT code, 6 runs (111 atoms): 210 to 497 s each on 16 vCPUs (AMD EPYC)."]}